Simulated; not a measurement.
{"formula": "CsTmZnTe3", "space_group": "Cmcm", "property": "point defect", "of": {"defect": "Li on Zn's site"}, "method": {"name": "HSE06 supercell at one k-point, with the atoms held where r²SCAN+rVV10 left them after a search in PBEsol, and corrected for its size", "program": "VASP 6.6.1, with our DFT code for the band gap and the permittivities, and pydefect 0.10.1 for the correction", "known_error": "Only two deep acceptors' levels were checked, which were 0.06 and 0.13 eV deeper than measured."}, "notes": ["Charges from +1 to −1 were calculated, in a supercell of 48 atoms whose images lie 10.6 Å apart. There, at one mean-value k-point, away from Γ, VASP relaxed ten defect structures with PBEsol, and then, with r²SCAN+rVV10, the best at each charge that the defect held. A relaxation stops, often at its first step in the second functional, once it is predicted to gain under 4 meV more in the first or 8 meV in the second, and that gain is counted. One that runs out of steps may have up to 50 meV left. The size correction (after Kumagai and Oba) uses a static permittivity of 7.1 to 13.5 by axis.", "Only the nearest neighbours are listed, so longer bonds may be left out.", "A shallow level's depth isn't the hybrid's own, since the model takes its mass and permittivity from the study in r²SCAN.", "The remaining notes are on the crystal's structure and ground state.", "Tm is calculated as trivalent, with its 4f electrons held in the core, so their moment and levels are left out. Its PAW file is pslibrary's, regenerated with an added f projector that was set by agreement with VASP.", "Tm's empty 4f level may really lie below the conduction band, and narrow the gap.", "The gap in r²SCAN+rVV10 is typically 20 to 30% too narrow, by our tests.", "With spin–orbit coupling a gap in r²SCAN+rVV10 is usually too narrow, so it needn't be nearer the real one than the gap without.", "The ground state's values with spin–orbit coupling are our DFT code's without it, plus the changes that VASP finds in r²SCAN, since our DFT code can't add it with our PAW files that hold 4f electrons in the core."], "caution": "Some of these results are doubtful; see the notes after them.", "values": {"host_band_gap_eV": 2.09, "stable_charges": [0, -1], "transition_levels": [{"charges": "0/-1", "above_valence_band_eV": 0.05, "below_conduction_band_eV": 2.04, "kind": "shallow acceptor"}]}, "structure": {"cell": {"a": 4.346, "b": 16.742, "c": 11.509}, "sites": [["Cs", "4c", 0, 0.2549, 0.25], ["Tm", "4a", 0, 0, 0], ["Zn", "4c", 0, 0.5401, 0.25], ["Te", "4c", 0, 0.9419, 0.25], ["Te", "8f", 0, 0.3784, 0.5547]], "relaxed_in": "r²SCAN+rVV10", "starting_structure": "a measured one from the Crystallography Open Database"}, "ground_state": {"method": "r²SCAN+rVV10", "program": "our DFT code", "energy_above_hull_meV_per_atom": 0, "magnetic_order_without_4f_moments": "none"}, "notes_on_the_results": {"notes": ["VASP then ran HSE06 on two of the defect's structures and on the perfect cell, with the atoms held. Those are the states that were stable in r²SCAN or might become so, and the hybrid hasn't tested any other charge. The valence-band top is the perfect cell's highest level, moved by r²SCAN's step from its k-point to the true top, and the gap of 2.1 eV is HSE06's by our DFT code. These values leave out spin–orbit coupling, which narrows the ground state's gap by 0.24 eV. The 4f electrons of Tm are held in the core, so any band edge, level or trapping that they would bring is left out.", "As the Fermi level rises through the gap, the defect's charge goes from 0 to −1. (0/−1) is shallow: no deeper state of its hole was found, and a hydrogen-like model with a calculated band mass of 0.39 free-electron masses binds it by roughly 0.046 eV. No positive state was found to be stable in the gap.", "Counting from the valence-band top, the study from r²SCAN+rVV10's energies, in the same gap, has (0/−1) shallow, about 0.046 eV from the valence-band top by a hydrogen-like model.", "At a charge of −1, it has 4 Te at 2.72 to 2.80 Å, where Zn had 4 Te at 2.63 to 2.72 Å.", "In HSE06 some of the charge is in a band at a charge of 0, so that state is left out.", "These further numbers aren't settled. A state at a charge of 0 isn't counted, since some of the charge is in a band. If it is counted, then by HSE06's own states, at 0 and −1, (0/−1) lies 0.10 eV above the valence-band top. The energy of so spread a hole depends on the cell. At its one k-point, the perfect crystal's highest filled level lies 0.15 eV below the valence-band top, and the hole gains up to 0.08 eV by exchange with itself.", "The remaining notes are on the crystal's structure and ground state.", "The ground state's band edges weren't searched for again with spin–orbit coupling, so its gap with that may be too wide."]}, "run_times": {"this_property": ["Our DFT code, r²SCAN single point, 2 runs (12 atoms): 7 s (24 k-points) and 13 s (120 k-points) on 4 vCPUs (AMD EPYC).", "Our DFT code, r²SCAN single point with band energies (12 atoms, 24 k-points, bands at 49 k-points): 9 s on 16 vCPUs (Intel Xeon).", "Our DFT code, r²SCAN single point with band energies, 2 runs (12 atoms): 7 s (24 k-points, bands at 8 k-points) and 18 s (81 k-points, bands at 4 k-points) on 4 vCPUs.", "Our DFT code, HSE06 single point with band energies (12 atoms, 24 k-points, bands at 1 k-point): 2.1 min on 16 vCPUs (Intel Xeon).", "Our DFT code, r²SCAN DFPT Γ-point phonons, permittivity and Born charges with their ground state (12 atoms, 48 k-points, 768-point k-mesh for the field's response in a reduced basis): 4.2 min on one H100 GPU.", "pydefect, finite-size charge corrections, 13 runs: 2 to 3 s each on 4 vCPUs, summing to 31 s.", "Its runs, timed or not, include those on the perfect crystal, and the semilocal search for the defect's structures."]}}